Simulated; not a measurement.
{"step": "BHN(C(CH3)(NCH(CH3)2))(CH(CH3)2)* → BN(C(CH3)(NCH(CH3)2))(CH(CH3)2)* + H*", "face": "Cu(111)", "about": "Part of a network of reactions for the thermal atomic layer deposition of Cu on itself. The slab was cut from the crystal at rev-vdW-DF2's lattice (a = 3.608 Å), and is 6.2 Å thick, with its lowest 50% of atoms held. In rev-vdW-DF2's tests of this slab with Cl, CO and an adatom, a finer k-mesh than the energies' moved an energy of adsorption by up to 0.02 eV (1.4%), a wider cell (where the site was the same) by 0.03 eV (2.2%), and more held layers by 0.04 eV (3.0%), where the percentages are of those energies' mean size.", "method": "Plane-wave PAW DFT in our DFT code. rev-vdW-DF2 made the structures and vibrations, from starts that learned potentials proposed, and r²SCAN+rVV10, optB88-vdW and RPBE are single points on those structures. optB88-vdW is close kin to rev-vdW-DF2, so their agreement shows little, and RPBE has no dispersion, so it binds large fragments too weakly. A star marks what is adsorbed. Each fragment is alone in its cell on a clean face, where a film that grows is crowded and rough. Energies are electronic, with no zero-point energy unless they say so. The slab is Cu100, with its lowest 50 atoms held, in a cell of 1.41 nm² by 25 Å, with a dipole correction. Its k-mesh is 2×2 shifted for structures and 3×3 shifted for energies, which are extrapolated from a Gaussian smearing of 0.2 eV. Each energy had a search for lower electronic states. rev-vdW-DF2's also tested for a magnet, and the other methods have spin only where it found one. Wavenumbers are with the slab held still, so by the reduced mass the stretch of a bond to one of its atoms is too low, by up to about half where that atom is much the lighter. Reactants and products are each at their lowest found, and apart, from runs that aren't among those timed here. Atoms count as bonded within 1.22 times the sum of their covalent radii plus 0.1 Å, and hollows of different stacking aren't told apart.", "search": "The learned potential PET-MAD began 18 scans and 40 guesses with the bonds half made, and refined the lowest, which it also tried at 24 other places. Another learned potential climbed from 32 copies of the lowest tops. DFT tried 4 of the lowest paths, and a lower one may exist. Moves between sites and conformers are taken to be faster than the step. One calculator jumped between all these structures, which is the likely cause of any warning on its trajectory's energy.", "known_errors": ["Against 15 barriers of small molecules on Ru, Rh, Ir and NiAl, derived from measurements (three are those of functionals that match molecular beams, one of them RPBE), the mean absolute error was 0.41 eV (46% of the mean size) in rev-vdW-DF2, 0.50 (55%) in r²SCAN+rVV10, 0.35 (39%) in optB88-vdW and 0.16 (18%) in RPBE. On average rev-vdW-DF2 put the 7 from the gas 0.56 eV (77%) too low, the 5 splittings on the surface 0.29 eV (31%) too low and the 3 recombinations 0.28 eV (22%) too high. In rev-vdW-DF2, 29 differences between them of over 0.2 eV (0.87 on average) were 58% off, and 86% had the right sign. So rev-vdW-DF2 missed our pass mark (0.2 eV and 25%, with differences under 50% off and 85% right in sign). RPBE met it. Trends between faces are barely tested. No measured case had a halogen, a precursor or a large ligand, or was on Mo or a silicide.", "A random 162 steps were searched again on PET-MAD alone, about three times as hard and from another seed. In rev-vdW-DF2 its top was over 0.1 eV lower (about 14% of a typical barrier) in 24, and that much higher in 11. Only 10 of the lower ones were converged saddles that lead to the products, and those were at most 0.5 eV lower.", "As a test of the program alone, VASP made r²SCAN+rVV10 single points on the same structures for 1099 steps of smaller fragments without spin. Its barriers differed from our DFT code's by a mean 0.004 eV (0.6% of their mean size), and by at most 0.03."], "outcome": "The top is a saddle that was converged on DFT's forces, with a negative curvature along its mode. DFT relaxations from its two sides gave the structures before and after it. Those could stop at 0.05 eV/Å, so either may be a shelf and no true minimum.", "top_above_the_reactants_eV": {"rev-vdW-DF2": 0.33, "r²SCAN+rVV10": 0.31, "optB88-vdW": 0.38, "RPBE": 0.29, "range": "0.09 eV, 27% of their mean size (0.07 eV without RPBE)"}, "reaction_energy_eV": {"rev-vdW-DF2": -0.02, "r²SCAN+rVV10": -0.09, "optB88-vdW": 0.01, "RPBE": -0.07, "range": "0.10 eV, of values near zero (0.10 eV without RPBE)", "signs": "too near zero to tell"}, "rates": {"about": "By transition-state theory, at kT/h over the highest in free energy of the top and the two sides, with no tunnelling, diffusion or count of equivalent paths. Where two fragments meet, a constant is per site, and is to be multiplied by both coverages. The adsorbate's atoms vibrate harmonically on a rigid slab, with imaginary modes and those under 50 cm⁻¹ raised to that, which understates the entropy of what is loosely bound.", "°C": [200, 300, 400], "forward": {"rev-vdW-DF2_zero_point_change_to_the_top_eV": -0.12, "rev-vdW-DF2_prefactor_over_the_top_at_300_°C_per_s": "1.2e+13", "log10_rate_constant_per_s": {"rev-vdW-DF2": [10.8, 11.2, 11.6], "r²SCAN+rVV10": [11.1, 11.5, 11.8], "optB88-vdW": [10.2, 10.8, 11.2], "RPBE": [11.2, 11.6, 11.9], "range": [1.0, 0.8, 0.7], "range_without_RPBE": [0.9, 0.7, 0.6]}}, "backward": {"rev-vdW-DF2_zero_point_change_to_the_top_eV": -0.04, "rev-vdW-DF2_prefactor_over_the_top_at_300_°C_per_s": "6.3e+12", "log10_rate_constant_per_s": {"rev-vdW-DF2": [9.4, 10.0, 10.5], "r²SCAN+rVV10": [8.9, 9.6, 10.1], "optB88-vdW": [9.2, 9.8, 10.3], "RPBE": [9.3, 10.0, 10.4], "range": [0.5, 0.4, 0.4], "range_without_RPBE": [0.5, 0.4, 0.4]}}}, "in_rev-vdW-DF2": {"apart": {"BHN(C(CH3)(NCH(CH3)2))(CH(CH3)2)*": "B to 3 Cu; H to 1 Cu; N to 1 Cu", "BN(C(CH3)(NCH(CH3)2))(CH(CH3)2)*": "B to 4 Cu; N to 1 Cu", "H*": "H to 3 Cu"}, "along_the_path": {"before": {"eV_against_the_top_on_the_structures_mesh": -0.2, "parting_B1–H2_Å": 1.29, "bonded": "B to 3 Cu; H to 1 Cu; N to 1 Cu"}, "top": {"eV_against_the_top_on_the_structures_mesh": 0.0, "parting_B1–H2_Å": 1.76, "bonded": "B to 4 Cu; H to 2 Cu; N to 1 Cu"}, "after": {"eV_against_the_top_on_the_structures_mesh": -0.15, "parting_B1–H2_Å": 2.58, "bonded": "B to 3 Cu; H to 3 Cu; N to 1 Cu"}}, "at_the_top": {"bonds_to_the_slab_Å": {"B1–Cu(s)": [1.98, 2.0, 2.28, 2.46], "H2–Cu(s)": [1.68, 1.8], "N9–Cu(s)": [2.04]}, "own_bonds_Å": {"B1–N3": 1.46, "N3–C4": 1.39, "C4–C5": 1.51, "C4–N9": 1.31, "N9–C10": 1.48, "C10–C12": 1.53, "C10–C16": 1.53, "N3–C20": 1.5, "C20–C22": 1.52, "C20–C26": 1.53}, "bader_charge_e": -0.19, "bader_charges_e": {"B1": 0.73, "N3": -1.43, "C4": 1.0, "C5": 0.02, "N9": -1.1, "C10": 0.32, "C12": 0.01, "C16": 0.02, "C20": 0.33, "C22": 0.01, "C26": 0.02}, "work_function_eV": {"clean": 5.04, "with_it": 3.71}, "d_band_centre_of_the_bonded_atoms_when_clean_eV": -2.45, "largest_move_of_a_slab_atom_Å": 0.5, "wavenumbers_cm-1": "640i 33 42 54 60 81 103 125 144 152 180 187 206 225 230 254 288 314 315 351 397 402 418 427 480 493 514 583 661 729 767 771 863 897 900 901 929 929 983 1007 1029 1060 1115 1116 1119 1149 1164 1182 1231 1296 1297 1299 1326 1347 1348 1351 1367 1369 1373 1419 1421 1427 1428 1429 1438 1444 1446 1452 1458 1545 2744 2914 2927 2933 2939 2953 2981 2989 2996 3001 3005 3009 3010 3014 3016 3019 3135", "structure_Å": "B1 0.00 0.00 1.38; H2 1.67 0.47 1.07; N3 -0.20 -0.01 2.82; C4 -1.30 0.65 3.33; C5 -1.49 0.66 4.82; H6 -0.62 1.11 5.32; H7 -2.37 1.22 5.11; H8 -1.60 -0.37 5.21; N9 -2.11 1.24 2.48; C10 -3.26 2.07 2.92; H11 -3.67 2.45 1.95; C12 -4.41 1.28 3.54; H13 -4.22 0.94 4.57; H14 -4.63 0.39 2.92; H15 -5.31 1.91 3.55; C16 -2.86 3.34 3.67; H17 -2.54 3.17 4.71; H18 -2.05 3.86 3.14; H19 -3.72 4.03 3.70; C20 0.60 -0.91 3.72; H21 0.48 -0.51 4.74; C22 2.10 -0.88 3.43; H23 2.62 -1.41 4.24; H24 2.35 -1.39 2.49; H25 2.48 0.15 3.39; C26 0.04 -2.33 3.68; H27 0.18 -2.77 2.68; H28 0.56 -2.97 4.41; H29 -1.04 -2.35 3.91; Cu(s) -0.70 -1.18 -0.05; Cu(s) -1.79 1.08 0.48; Cu(s) 1.82 -1.06 0.11; Cu(s) 0.67 1.27 -0.02"}}, "notes": ["Whatever has over nine atoms other than H is in a wider cell than the rest. Each energy is taken against its own cell's clean slab."], "run_times": ["a search for a fragment's poses with the learned potential PET-MAD (129 atoms): 1,863 s on 16 vCPUs (Intel Xeon).", "a search for a step's saddles with the learned potential PET-MAD (129 atoms): 1,776 s on 16 vCPUs (AMD EPYC).", "rev-vdW-DF2 search for a saddle and its ends in our DFT code, with the learned potential PET-MAD choosing the steps, 2 runs (129 atoms): 1,015 to 3,212 s each on 16 vCPUs (AMD EPYC, Intel Xeon).", "rev-vdW-DF2 relaxation of a slab in our DFT code (100 atoms): 52 s on 16 vCPUs (AMD EPYC).", "rev-vdW-DF2 single point on a slab in our DFT code, with a search for lower electronic states, 3 runs (100 to 129 atoms): 39 to 1,770 s each on 16 vCPUs (AMD EPYC, Intel Xeon).", "r²SCAN+rVV10 single point on a slab in our DFT code, with a search for lower electronic states, 2 runs (100 to 129 atoms): 264 to 636 s each on 16 vCPUs (AMD EPYC, Intel Xeon).", "optB88-vdW single point on a slab in our DFT code, with a search for lower electronic states, 2 runs (100 to 129 atoms): 143 to 194 s each on 16 vCPUs (Intel Xeon).", "RPBE single point on a slab in our DFT code, with a search for lower electronic states, 2 runs (100 to 129 atoms): 110 to 118 s each on 16 vCPUs (Intel Xeon).", "searches for saddles and their ends with a learned potential, and not DFT (129 atoms): 23 s on one shared H100.", "rev-vdW-DF2 force constants of an adsorbate by finite differences in our DFT code, 5 runs (129 atoms): 1,344 to 1,947 s each on 16 vCPUs (AMD EPYC, Intel Xeon)."]}